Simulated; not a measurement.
{"formula": "RbBa2BiO", "space_group": "P4/mmm", "property": "relaxed structure and formation energy", "method": {"name": "r²SCAN+rVV10", "program": "our DFT code"}, "notes": ["A learned potential took the relaxation's first steps, and DFT finished it. No distortion of lower symmetry was looked for, except any that an order of spins or orbitals brings, so the crystal may be unstable against one.", "The hull is built from a list of measured and predicted phases of these elements, in the same method. Most of those were relaxed by a learned potential and then loosely by DFT, which in a few left the potential's cell as it was.", "Without spin–orbit coupling, which lowers free atoms of Tl, Pb, Bi and Po, the cohesive energy is too high.", "The formation energy is relative to bcc Rb, bcc Ba, rhombohedral Bi and O₂ molecules.", "Our list of phases has no other structure of this formula, so none was compared.", "Without spin–orbit coupling, the gap in r²SCAN+rVV10 of a compound of Pb, Bi or Po can be far wider than the real one, as it is in PbTe and Bi₂Te₃.", "With spin–orbit coupling a gap in r²SCAN+rVV10 is usually too narrow, so it needn't be nearer the real one than the gap without."], "caution": "Some of these results are doubtful; see the notes after them.", "structure": {"cell": {"a": 5.43, "c": 5.446}, "sites": [["Rb", "1a", 0, 0, 0], ["Ba", "2e", 0, 0.5, 0.5], ["Bi", "1c", 0.5, 0.5, 0], ["O", "1b", 0, 0, 0.5]], "relaxed_in": "r²SCAN+rVV10", "before_relaxation": {"source": "a calculated one from the Alexandria database", "space_group": "P4/mmm", "cell": {"a": 5.538, "c": 5.537}, "sites": [["Rb", "1a", 0, 0, 0], ["Ba", "2e", 0, 0.5, 0.5], ["Bi", "1c", 0.5, 0.5, 0], ["O", "1b", 0, 0, 0.5]]}}, "values": {"formation_energy_eV_per_atom": -1.651, "energy_above_hull_meV_per_atom": 40, "cohesive_energy_eV_per_atom": 3.79, "band_gap_eV": 0.33, "gap_is_direct": true, "least_direct_gap_eV": 0.33, "density_g_per_cm3": 6.05, "volume_Å3_per_atom": 32.11, "magnetic_order": "none", "formation_energy_with_spin_orbit_eV_per_atom": -1.639, "band_gap_with_spin_orbit_eV": 0.0, "states_at_fermi_level_with_spin_orbit_per_eV_per_atom": null, "dimensions_of_bonding": 3, "is_polar": false, "nearest_neighbours_Å": {"Ba–O": 2.71, "Rb–O": 2.72, "Rb–Bi": 3.84}, "neighbours": {"Rb": "2 O at 2.72 Å (180° apart), 4 Bi at 3.84 Å and 8 Ba at 3.85 Å", "Ba": "2 O at 2.71 Å (180° apart), 4 Ba at 3.84 Å, 4 Rb at 3.85 Å and 4 Bi at 3.85 Å", "Bi": "4 Rb at 3.84 Å and 8 Ba at 3.85 Å [cuboctahedron]", "O": "4 Ba at 2.71 Å and 2 Rb at 2.72 Å [OBa₄Rb₂ octahedron]"}, "lowest_mixture_of_other_formulas": [{"formula": "RbBaBi", "space_group": "P6_3/mmc", "share_of_atoms": 0.6, "formation_energy_eV_per_atom": -0.93, "structure_is_from": "Alexandria"}, {"formula": "BaO", "space_group": "Fm-3m", "share_of_atoms": 0.4, "formation_energy_eV_per_atom": -2.831, "structure_is_from": "the Materials Project"}], "energy_above_that_mixture_meV_per_atom": 40}, "notes_on_the_results": {"notes": ["The values with spin–orbit coupling rest on a further run, with no atom moved. All the others leave it out. In our tests on six compounds, our DFT code and VASP differed by 0.01 eV per atom on average in the coupling's effect on the formation energy. Its states at the Fermi level have no value with spin–orbit coupling, since the mesh of k-points doesn't resolve so few.", "With a gap as narrow as this crystal's, r²SCAN+rVV10 can put the wrong valley lowest, as it does in Ge.", "No moments survive from a start with parallel spins.", "The band gap is direct, at Γ.", "With spin–orbit coupling it has no gap, as the valence and conduction bands overlap by at least 0.06 eV."], "on_the_method": {"known_error": "On compounds with a large volume per atom in our tests, it missed measured formation enthalpies by 0.06 eV per atom and volumes by 1.7% on average. Its competing phases and elements may have used any of our builds. Put on one zero, their energies agreed within 0.13 meV per atom in nine of ten, but about one magnetic run in fifty ended in another state."}}, "run_times": {"relaxation_and_ground_state": ["The learned potential PET-MAD, first guess at the structure, which DFT may not use (5 atoms): 14 s on 4 vCPUs (AMD EPYC).", "Our DFT code, r²SCAN+rVV10 single point, 5 runs (5 atoms): from 5 s (5×5×5 k-mesh, light settings) to 9 s (5×5×5 k-mesh, spin-polarised, light settings) on 4 vCPUs (Intel Xeon), summing to 34 s.", "Our DFT code, r²SCAN+rVV10 relaxation (5 atoms, 108 k-points, 5 steps): 10 s on 4 vCPUs (Intel Xeon).", "Our DFT code, r²SCAN+rVV10 single point with band energies, 3 runs (5 atoms, 128 k-points): from 6 s (bands at 3 k-points) to 10 s (bands at 98 k-points) on 4 vCPUs (Intel Xeon), summing to 22 s.", "Our DFT code, r²SCAN+rVV10+SOC single point with band energies (5 atoms, 5×5×5 k-mesh, bands at 9 k-points): 11 s on 4 vCPUs (Intel Xeon).", "Our DFT code, r²SCAN+rVV10+SOC single point with band energies (5 atoms, 5×5×5 k-mesh, with a search for the band edges over many further k-points): 12 s on 16 vCPUs (Intel Xeon).", "Our DFT code, r²SCAN+rVV10+SOC single point with density of states (5 atoms, 108 k-points, 864-point k-mesh for the density of states): 25 s on 16 vCPUs (Intel Xeon).", "Together these used 16 vCPU-minutes."]}}